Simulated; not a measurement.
{"formula": "Sr2OI2", "space_group": "Ibam", "property": "Seebeck coefficient against doping and temperature", "of": {"carriers": "holes"}, "method": {"name": "Boltzmann equation at a constant relaxation time, on HSE06's bands with spin–orbit coupling", "program": "The DFT code and BoltzTraP2 26.3.1", "known_error": "In our only tests with gaps over 1 eV in r²SCAN, on three oxides and TiCoSb, whose gaps reach 2.2 eV, it fell short of all 14 measured coefficients, typically by a third. Our tests had bands that were fitted to HSE06's levels at fewer k-points."}, "notes": ["Each mass is that of one parabolic band with as many holes and the same conductivity or Seebeck coefficient.", "The values without an axis are for grains of all orientations side by side.", "While one sign of carrier conducts, the coefficient depends on how the relaxation time changes with energy, and not on its length. The second set of values has scattering in proportion to the density of states, which in doped crystals missed measurements by more, nearly always falling short, and sometimes had the wrong sign.", "Doping only moves the Fermi level in the static crystal's bands, which is crude at 10²¹ per cm³. Phonon drag and polarons are left out, and whether the crystal can be so doped or so heated isn't calculated.", "The remaining notes are on the crystal's structure and ground state.", "The gap in r²SCAN+rVV10 is typically 20 to 30% too narrow, by our tests.", "With spin–orbit coupling a gap in r²SCAN+rVV10 is usually too narrow, so it needn't be nearer the real one than the gap without."], "structure": {"cell": {"a": 7.379, "b": 13.063, "c": 6.485}, "sites": [["Sr", "8j", 0.1719, 0.0902, 0], ["O", "4a", 0, 0, 0.25], ["I", "8j", 0.1513, 0.3493, 0]], "relaxed_in": "r²SCAN+rVV10", "starting_structure": "a measured one from the Crystallography Open Database"}, "values": {"net_doping_per_cm3": [1e+18, 1e+19, 1e+20, 1e+21], "seebeck_coefficient_microvolt_per_K": {"300 K": [492, 299, 143, 78], "600 K": [643, 446, 261, 115], "900 K": [716, 518, 324, 146]}, "seebeck_coefficient_with_scattering_by_density_of_states_microvolt_per_K": {"300 K": [417, 222, 55, -17], "600 K": [533, 336, 147, 9], "900 K": [611, 413, 218, 50]}, "seebeck_coefficient_by_axis_microvolt_per_K": {"a": {"300 K": [492, 299, 146, 79], "600 K": [646, 449, 264, 114], "900 K": [718, 520, 326, 147]}, "b": {"300 K": [502, 309, 149, 48], "600 K": [632, 435, 246, 85], "900 K": [699, 501, 305, 126]}, "c": {"300 K": [489, 296, 139, 84], "600 K": [644, 447, 263, 122], "900 K": [719, 521, 327, 150]}}, "conductivity_over_relaxation_time_1e18_per_ohm_m_s": {"300 K": [0.028, 0.28, 2.3, 13], "600 K": [0.017, 0.16, 1.5, 10], "900 K": [0.011, 0.11, 1.0, 7.7]}, "conductivity_over_relaxation_time_by_axis_1e18_per_ohm_m_s": {"a": {"300 K": [0.028, 0.27, 2.2, 14], "600 K": [0.017, 0.16, 1.5, 10], "900 K": [0.011, 0.11, 1.0, 8.0]}, "b": {"300 K": [0.011, 0.11, 0.97, 5.1], "600 K": [0.0066, 0.065, 0.6, 3.5], "900 K": [0.0039, 0.039, 0.37, 2.6]}, "c": {"300 K": [0.046, 0.45, 3.6, 20], "600 K": [0.026, 0.26, 2.4, 16], "900 K": [0.017, 0.17, 1.6, 13]}}, "fermi_level_below_the_valence_band_top_eV": {"300 K": [-0.08, -0.02, 0.06, 0.18], "600 K": [-0.25, -0.13, -0.01, 0.15], "900 K": [-0.46, -0.28, -0.1, 0.1]}, "conductivity_mass_in_electron_masses": {"300 K": [0.99, 1.0, 1.2, 2.2], "600 K": [1.7, 1.7, 1.9, 2.8], "900 K": [2.7, 2.7, 2.8, 3.6]}, "seebeck_mass_in_electron_masses": {"300 K": [0.99, 1.0, 1.2, 2.7], "600 K": [1.6, 1.6, 1.7, 2.1], "900 K": [1.9, 1.9, 1.9, 2.0]}, "highest_power_factor_over_relaxation_time_1e10_W_per_m_K2_s": {"300 K": 7.9, "600 K": 15, "900 K": 17}, "doping_at_that_power_factor_per_cm3": {"300 K": 7e+20, "600 K": 5e+20, "900 K": 6e+20}, "seebeck_coefficient_at_that_power_factor_microvolt_per_K": {"300 K": 88, "600 K": 152, "900 K": 180}, "with_a_coefficient_of_at_least_100_microvolt_per_K": {"highest_power_factor_over_relaxation_time_1e10_W_per_m_K2_s": {"300 K": 7.2}, "doping_at_that_power_factor_per_cm3": {"300 K": 4e+20}, "seebeck_coefficient_at_that_power_factor_microvolt_per_K": {"300 K": 100}}, "gap_of_these_bands_eV": 4.13}, "ground_state": {"method": "r²SCAN+rVV10", "program": "dft", "energy_above_hull_meV_per_atom": 0, "magnetic_order": "none"}, "notes_on_the_results": {"notes": ["HSE06's levels were calculated at every k-point. A rough fit to them, from r²SCAN's bands, served only to choose the first of those k-points.", "The bands have a gap of 4.13 eV, against a gap of 3.53 eV in r²SCAN with spin–orbit coupling.", "Within 0.3 eV of their top, the valence bands have maxima at Γ (one valley) and at a point near k = (0, 1, 0.25) (2 valleys, 0.14 eV lower). Here k is in the reciprocal axes of the conventional cell. Valleys with a barrier of under 15 meV between them count as one. Where two bands cross, the interpolation can make the crossing look like a valley.", "The sums count the calculated bands' states within 1.2 eV of the band edges, with BoltzTraP2's limit on the Fermi function's argument (fd._FD_XMAX) set to 60. For the second set, our script finds the mean squared velocity at each energy in bins of 0.005 meV, on up to eight randomly shifted k-meshes.", "BoltzTraP2 interpolated the bands from 147 k-points that symmetry leaves distinct, and misses further points near the edges by about 2 meV. As a check, the sums were repeated with those further points in the interpolation, with other random shifts. That changes the given tables of Seebeck coefficients and conductivities by 2% or less, with a coefficient's size taken as at least 86 μV/K and at most 500.", "The highest power factor is sought among the dopings of 10¹⁷ to 10²¹ per cm³ that give the coefficient the carriers' own sign, and leave the Fermi level within 0.5 eV of the gap. At 300 K its coefficient is under 100 μV/K in size, so the carriers' own conduction of heat would leave a poor thermoelectric."]}, "run_times": {"this_property": ["r²SCAN single point, 2 runs (10 atoms): 6 s (32 k-points) and 13 s (135 k-points) on 4 vCPUs (AMD EPYC).", "r²SCAN single point with band energies, 3 runs (10 atoms, 32 k-points): from 10 s (bands at 10 k-points) to 20 s (bands at 62 k-points) on 4 vCPUs (AMD EPYC), summing to 42 s.", "r²SCAN+SOC single point with band energies, 6 runs (10 atoms, 32 k-points): from 7 s (bands at 6 k-points) to 24 s (bands at 88 k-points) on 16 vCPUs (AMD EPYC), summing to 79 s.", "Gaussian-process model of a hybrid's correction to the bands, 4 runs: 1 to 3 s each on 4 vCPUs (AMD EPYC), summing to 8 s.", "HSE06+SOC single point with band energies, 3 runs (10 atoms, 16 k-points, light settings): from 59 s (bands at 12 k-points) to 2.3 min (bands at 18 k-points) on 16 vCPUs (AMD EPYC), summing to 4.5 min.", "HSE06+SOC single point with band energies, 2 runs (10 atoms, 16 k-points, light settings): 29 min (bands at 95 k-points) and 32 min (bands at 96 k-points) on 16 vCPUs (Intel Xeon).", "BoltzTraP2, band interpolation and Boltzmann transport, 2 runs (10 atoms, 10 bands): 21 s (147 irreducible k-points) and 22 s (183 irreducible k-points) on 4 vCPUs (AMD EPYC).", "BoltzTraP2, band interpolation and search for valleys (10 atoms, 10 bands, 147 irreducible k-points): 3 s on 4 vCPUs (AMD EPYC).", "Together these used 18 vCPU-hours."]}}